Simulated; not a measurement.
{"formula": "BaZnBi2", "space_group": "P4/nmm", "property": "electric field gradients and quadrupole couplings", "method": {"name": "r²SCAN+rVV10", "program": "dft", "known_error": "In our tests on 74 crystals, 83 quadrupole couplings of various elements lay typically 10% from the measured ones, and within 25% four times in five, though small ones can be far off."}, "notes": ["The gradients are for atoms at rest. Vzz is the tensor's principal value of largest size. A coupling is the size of eQVzz/h, for the isotope's tabulated quadrupole moment Q (Stone, IAEA, INDC(NDS)-0833, 2021, and for Bi arXiv:2503.19488). A site's number counts its element's sites in the structure's order. The gradients are calculated with harder PAW data than usual, which can change the gradients at elements other than Bi by about a tenth.", "Spin–orbit coupling is left out, which can move the gradients at and beside Bi. In our tests it moved some heavy elements' by next to nothing, and Bi's in Bi₂Se₃ by over half."], "caution": "Some of these results are doubtful; see the notes after them.", "values": {"sites": {"Ba": {"Vzz_1e21_V_per_m2": 0.22, "asymmetry": 0.0, "isotope": "137Ba", "quadrupole_coupling_size_MHz": 1.25, "highest_NQR_line_MHz": 0.626}, "Zn": {"Vzz_1e21_V_per_m2": -1.3, "asymmetry": 0.0, "isotope": "67Zn", "quadrupole_coupling_size_MHz": 3.83, "highest_NQR_line_MHz": 1.15}, "Bi1": {"Vzz_1e21_V_per_m2": -109, "asymmetry": 0.0, "Vzz_axis": "along c", "isotope": "209Bi", "quadrupole_coupling_size_MHz": 1112, "highest_NQR_line_MHz": 185}, "Bi2": {"Vzz_1e21_V_per_m2": 0.22, "asymmetry": 0.0, "Vzz_axis": "along c", "isotope": "209Bi", "quadrupole_coupling_size_MHz": 2.22, "highest_NQR_line_MHz": 0.37}}}, "structure": {"origin_choice": 2, "cell": {"a": 4.61, "c": 11.913}, "sites": [["Ba", "2c", 0.25, 0.25, 0.2594], ["Zn", "2a", 0.75, 0.25, 0], ["Bi", "2b", 0.75, 0.25, 0.5], ["Bi", "2c", 0.25, 0.25, 0.8609]], "relaxed_in": "r²SCAN+rVV10", "starting_structure": "a calculated one from the Alexandria database"}, "ground_state": {"method": "r²SCAN+rVV10", "program": "dft", "energy_above_hull_meV_per_atom": 3, "magnetic_order": "none"}, "notes_on_the_results": {"notes": ["At Bi2, a coarser mesh of k-points changes the gradient by 21%.", "By Löwdin's projections, Bi1's p orbital along the axis of Vzz holds 1.43 electrons, and the two across it 0.96 each on average; Bi2's p orbital along the axis of Vzz holds 1.42 electrons, and the two across it 1.38 each on average. These counts move charge from anions to cations, so they compare only between sites with like neighbours, and to about 0.03 electron. In our tests such counts followed large changes of a gradient, but not always those of about 10%.", "At Ba and Zn, a coarser mesh of k-points may change the gradient by up to a quarter, or by 0.04 × 10²¹ V/m² where it is small.", "The remaining notes are on the crystal's structure and ground state.", "Spin–orbit coupling takes the ground state's density of states at the Fermi level from 0.15 to 0.21 per eV per atom."]}, "run_times": {"this_property": ["r²SCAN+rVV10 single point with electric field gradients, 2 runs (8 atoms, 800 eV cutoff): 34 s (726 k-points) and 50 s (1,568 k-points) on 16 vCPUs (AMD EPYC).", "r²SCAN+rVV10 single point (8 atoms, 384 k-points): 25 s on 4 vCPUs (AMD EPYC).", "Together these used 24 vCPU-minutes."]}}